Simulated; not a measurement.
{"defect": "a vacancy of O", "place": "4.5 Å from the electrode's outer plane at interface 2, in the monoclinic HfO₂", "stack": "monoclinic HfO₂(010) between Mo(110) electrodes", "series": ["A vacancy of O (3-fold in the interior), in a stack of monoclinic HfO₂(010) between Mo(110) electrodes, by its depth"], "model": "The clean cell has 243 atoms and an area of 107 Å², with sides of 10.6 and 10.2 Å. It repeats the electrode and the oxide with no vacuum, so it's a shorted capacitor with two interfaces, whose outer planes of metal are 21.0 Å apart. The electrode is 5 atomic planes of bcc Mo(110). It's strained by +2.5% and −1.0% in the plane, to fit the oxide, which has r²SCAN's lattice. The oxide has its exact formula, with no further oxygen for the electrode. From interface 1 to 2, its planes of 8 cations have 8, 16, 16, 16, 16, 16, 16 and 8 O atoms before, between and after them. The learned potential PET-MAD annealed its faces from 2200 K, with springs that kept the electrode whole and the layers from mixing. r²SCAN took the lowest of 3 such stacks, tried 14 local disturbances on it (none of the last round lowered it by over 0.06 eV), and relaxed its atoms and period. It is one model, and a real interface has many structures.", "method": "Plane-wave PAW DFT, with waves that fade out about a cutoff of 510 eV and end at 561, a shifted 2×2×1 k-mesh and 0.2 eV of Gaussian smearing, extrapolated to none. The meta-GGA r²SCAN and the screened hybrid HSE06 each relaxed all the atoms, and the meta-GGA LAK is a single point on r²SCAN's structures. Each functional's last run had a search for lower electronic states, and a free spin unless a note says otherwise. A hybrid gives the oxide the widest gap of these, and is the least suited to the metal. The learned potential PET-MAD relaxed 9 starts at this site. r²SCAN relaxed 1 of the resulting forms and the unrelaxed site, and then the lowest with its ions moved as for a higher and a lower charge. HSE06 began from r²SCAN's lowest, from any near rival of another charge, from the unrelaxed site, and with those moves if a level lay near the Fermi level. Before r²SCAN's lowest form was chosen, another learned potential relaxed 64 distortions of the best so far, which gave no new form to try. The lattice is the clean stack's. Every formation energy includes r²SCAN's step to a 4×4×1 mesh, which is +0.03 eV. The oxide's band edges are its bulk's in the same functional, lined up by the potential at its inner atoms. The cell is neutral, so any charge on the defect comes from the electrodes, whose Fermi level sets it. Every value is for this cell's 9.4 × 10¹³ defects per cm², with no correction to a lone defect. Inside the oxide that density favours smaller charges, lowers a positive defect's levels and raises a negative one's. No value has vibrations or temperature.", "known_errors": "Against 10 measured barriers for electrons, in stacks with stoichiometric interfaces, HSE06 was 1.34 eV off on average (42% of their size), mostly too low. That failed our check, as it did no better between like cases than predicting no change. Against 8 measured barriers for electrons, in stacks with oxidised interfaces, HSE06 was 0.80 eV off on average (25% of their size), mostly too low. That failed our check, as it did no better between like cases than predicting no change. A defect's shift of the barrier had the measured sign in 9 of 9 cases in HSE06, as a median over sites, though 7 of those medians were under 0.1 eV. No formation energy or size of a shift was checked. Where this model's barriers differ from a real gate's, a defect inside the oxide can take another charge there, and its energy differs by about its charge times that. In r²SCAN, doubling the cell's area (at one k-point) lowered the formation energies of charged defects inside the oxide by 0.07 to 0.21 eV in HfO₂ (four cases, averaging 3.5% of their mean size) and by 0.4 to 0.5 eV in SiO₂ (three, 23%). It moved two in amorphous Al₂O₃ by −0.1 and +0.7 eV, the second of which had rebuilt the small cell's glass, and two at an interface by up to 0.06 eV. A harder search, from other random starts, agreed within 0.02 eV in 22 of 23 sampled cases, and lowered one O vacancy in a glass by 1.4 eV (23%). Both used only PET-MAD. Further starts from another learned potential lowered 5 of 50 cases by over 0.1 eV, by a median of 0.4 eV (19%) and up to 4.8, and the method says whether this case had those. No search annealed, so a lower form can still be missed, above all in a glass.", "notes": ["In HSE06 charge +1 is only 0.04 eV higher.", "In LAK charge +2 is only 0.09 eV higher.", "In r²SCAN charge +2 is only 0.02 eV higher, and may well be the lower for a lone defect."], "conventions": "A formation energy exchanges atoms with O₂ molecules. Edges and peaks count from the Fermi level, and the near atoms' places from the defect, with z rising through the oxide from interface 1 to 2. The barrier runs from the Fermi level to the oxide's conduction edge, and HSE06's is for its own relaxed stack. The bands' shift fades towards a far electrode because the two are shorted. A peak is one in the density of Kohn–Sham states on the oxide's atoms near the defect, between −5 and +2.8 eV, and isn't a charge transition level. An orbital of both spins that lay wholly on those atoms would count as two states. The defect's charge state counts from the clean site, and is inferred from the count of electrons, the spin and the electrode's gain of Bader electrons, where those agree. Other charge states are given if they were found within 0.7 eV in r²SCAN, or 0.35 in HSE06. The electrode's gain is a tenth to four fifths of the charge, since the oxide's polarisation offsets part of it, and its outer layer can take part. The energy of moving this site's O atom elsewhere is the vacancy's formation energy plus that of the O in its new place, in a separate cell with r²SCAN's structure, so the two don't interact. A negative scavenging energy means that the electrode's interior would take it. An O that is added at the interface often takes another's site and pushes that one along it or into the oxide, so its energy depends on this model's structure.", "the_site_in_the_clean_stack_in_r²SCAN": [{"atom": "O215", "bonds_angstrom": ["Hf 2.04", "Hf 2.10", "Hf 2.15"], "bader_charge": -1.33}], "formation_energy_eV": {"HSE06": 5.96, "LAK": 6.25, "r²SCAN": 6.27}, "inferred_charge_state": {"HSE06": "+2", "LAK": "+1", "r²SCAN": "+1"}, "other_charge_states_found_eV_higher": {"HSE06": {"+1": 0.04}, "LAK": {"+2": 0.09}, "r²SCAN": {"+2": 0.02}}, "scavenging_energies_eV": {"between the electrode's inner atoms": {"HSE06": 5.48, "LAK": 5.64, "r²SCAN": 5.5}}, "moving_its_O_to_the_nearer_interface_eV": {"HSE06": 1.24, "LAK": 1.32, "r²SCAN": 1.35}, "electron_barrier_of_the_clean_interface_eV": {"HSE06": 1.49, "LAK": 1.28, "r²SCAN": 1.14}, "agreement_of_the_functionals": {"formation_energy": "the same sign in all, with a spread of 0.31 eV, or 5% of its mean size"}, "relaxed_structure": {"HSE06": {"bonds_angstrom": {"Hf207": {"O219": 1.97, "O191": 2.04, "O192": 2.04, "O202": 2.09, "O197": 2.15, "O222": 2.31}, "Hf210": {"O198": 2.05, "O202": 2.05, "O226": 2.05, "O220": 2.12, "O216": 2.14, "O194": 2.17}, "Hf231": {"O239": 2.02, "O242": 2.07, "O227": 2.09, "O220": 2.18, "O217": 2.19, "Mo15": 3.01}}, "distances_across_the_vacancy_angstrom": {"Hf207–Hf210": {"now": 3.62, "clean": 3.27}, "Hf210–Hf231": {"now": 3.99, "clean": 3.46}, "Hf207–Hf231": {"now": 4.73, "clean": 4.0}}, "broken_bonds_angstrom": {"Mo15–O242": 3.02, "O219–Hf229": 2.94}, "largest_move_of_a_host_atom_angstrom": {"within 5 Å": 0.51, "beyond": 0.32}, "near_atoms_angstrom": {"O220": [0.43, 2.01, 0.67], "Hf210": [1.88, 1.09, -0.57], "Hf207": [0.13, -2.03, -1.09], "O202": [1.73, -0.74, -1.48], "O239": [-0.6, -0.55, 2.3], "O191": [-0.81, -0.77, -2.39], "Hf231": [-1.21, 1.34, 1.94], "O219": [-1.3, -2.43, 0.2], "O194": [0.46, 1.8, -2.04], "O226": [2.59, -0.02, 1.01], "O227": [-2.6, 0.11, 0.98], "O222": [1.47, -2.76, 0.64], "O217": [-2.18, 2.51, 0.36], "Hf205": [-0.8, 3.23, -1.0], "Hf235": [-2.33, -1.72, 1.93], "O199": [-2.21, 1.82, -2.08], "Hf211": [-3.52, 1.05, -0.54], "O216": [3.12, 2.43, 0.55], "O197": [-1.26, -3.29, -2.13], "O192": [1.39, -3.25, -2.14], "O198": [3.13, 1.88, -1.99], "O242": [-2.59, 2.5, 2.95], "Mo15": [-0.23, 1.86, 4.74]}}, "r²SCAN": {"bonds_angstrom": {"Hf207": {"O219": 2.0, "O191": 2.02, "O192": 2.11, "O202": 2.13, "O197": 2.25, "O222": 2.33}, "Hf210": {"O202": 2.04, "O226": 2.06, "O198": 2.11, "O220": 2.16, "O194": 2.18, "O216": 2.23}, "Hf231": {"O239": 2.01, "O227": 2.09, "O242": 2.11, "O220": 2.12, "O217": 2.2, "Mo15": 3.01}}, "distances_across_the_vacancy_angstrom": {"Hf207–Hf210": {"now": 3.36, "clean": 3.27}, "Hf210–Hf231": {"now": 3.81, "clean": 3.46}, "Hf207–Hf231": {"now": 4.48, "clean": 4.0}}, "broken_bonds_angstrom": {"Mo15–O242": 2.83}, "largest_move_of_a_host_atom_angstrom": {"within 5 Å": 0.38, "beyond": 0.22}}}, "other_minima_without_the_electronic_search": {"HSE06": [{"eV_higher": 0.04, "spin_in_the_oxide_muB": 0.9}, {"eV_higher": 0.44}]}, "electrons": {"HSE06": {"oxide_edges_nearest_the_defect_in_the_clean_stack_eV": {"valence": -4.2, "conduction": 1.48}, "those_edges_as_the_layer_of_defects_shifts_them_eV": {"valence": -4.47, "conduction": 1.21}, "peaks_that_it_adds_in_that_gap": [{"eV": 1.03, "state": "empty", "states_on_the_near_atoms": 1.6, "mostly_on": ["Hf207", "Hf210", "O202"]}], "bader_electrons_gained_by_the_electrode": 0.57, "bader_charges": {"Hf207": 2.71, "Hf210": 2.74, "Hf231": 2.44}, "their_changes_from_the_clean_stack": {"Hf207": -0.05, "Hf210": -0.03, "Hf231": -0.07}, "spin_on_the_near_atoms_muB": 0.0, "shift_of_the_oxide's_bands_eV_by_distance_from_that_interface": {"5 Å": -0.3, "9 Å": -0.37, "11 Å": -0.26, "14 Å": -0.16, "17 Å": -0.07}}, "LAK": {"oxide_edges_nearest_the_defect_in_the_clean_stack_eV": {"valence": -3.53, "conduction": 1.27}, "those_edges_as_the_layer_of_defects_shifts_them_eV": {"valence": -3.64, "conduction": 1.17}, "peaks_that_it_adds_in_that_gap": [{"eV": -0.63, "state": "filled", "states_on_the_near_atoms": 0.8, "mostly_on": ["Hf207", "Hf210"]}, {"eV": 1.04, "state": "empty", "states_on_the_near_atoms": 0.9, "mostly_on": ["Hf207", "Hf210"]}], "bader_electrons_gained_by_the_electrode": 0.33, "bader_charges": {"Hf207": 2.43, "Hf210": 2.51, "Hf231": 2.43}, "their_changes_from_the_clean_stack": {"Hf207": -0.33, "Hf210": -0.27, "Hf231": -0.09}, "spin_on_the_near_atoms_muB": 0.86, "shift_of_the_oxide's_bands_eV_by_distance_from_that_interface": {"5 Å": -0.11, "9 Å": -0.14, "11 Å": -0.1, "14 Å": -0.06, "17 Å": -0.03}}, "r²SCAN": {"oxide_edges_nearest_the_defect_in_the_clean_stack_eV": {"valence": -3.45, "conduction": 1.14}, "those_edges_as_the_layer_of_defects_shifts_them_eV": {"valence": -3.55, "conduction": 1.03}, "peaks_that_it_adds_in_that_gap": [{"eV": -0.5, "state": "filled", "states_on_the_near_atoms": 0.8, "mostly_on": ["Hf207", "Hf210"]}, {"eV": 0.97, "state": "empty", "states_on_the_near_atoms": 0.9, "mostly_on": ["Hf207", "Hf210"]}], "bader_electrons_gained_by_the_electrode": 0.31, "bader_charges": {"Hf207": 2.4, "Hf210": 2.47, "Hf231": 2.37}, "their_changes_from_the_clean_stack": {"Hf207": -0.31, "Hf210": -0.26, "Hf231": -0.09}, "spin_on_the_near_atoms_muB": 0.86, "shift_of_the_oxide's_bands_eV_by_distance_from_that_interface": {"5 Å": -0.11, "9 Å": -0.14, "11 Å": -0.1, "14 Å": -0.06, "17 Å": -0.03}}}, "run_times": ["search of the defect's forms with the learned potential PET-MAD, 3 runs (242 to 244 atoms): 111 to 276 s each on 16 vCPUs (AMD EPYC, Intel Xeon).", "relaxation with r²SCAN, 18 runs (243 to 244 atoms): 127 to 1,139 s each on 16 vCPUs (AMD EPYC, Intel Xeon).", "single point with r²SCAN, 8 runs (242 to 244 atoms): 264 to 1,257 s each on 32 vCPUs (AMD EPYC).", "relaxation with r²SCAN, 4 runs (242 atoms): 447 to 1,157 s each on 32 vCPUs (AMD EPYC, Intel Xeon).", "relaxations with a learned potential, and not DFT, 3 runs (242 to 244 atoms): 8 to 15 s each on one shared H100.", "single point with r²SCAN (242 atoms): 67 s on one H200.", "single point with HSE06, 6 runs (242 to 244 atoms): 216 to 272 s each on one H200.", "relaxation with HSE06 (243 atoms): 44 s on one H100.", "relaxation with HSE06, 6 runs (242 to 243 atoms): 41 to 119 s each on one H200.", "single point with LAK, 5 runs (242 to 244 atoms): 887 to 2,460 s each on 32 vCPUs (AMD EPYC, Intel Xeon).", "survey of an interstitial's places with the learned potential PET-MAD, 2 runs (244 atoms): 65 to 165 s each on 16 vCPUs (AMD EPYC, Intel Xeon).", "single point with PBEsol, 3 runs (243 to 244 atoms): 430 to 911 s each on 32 vCPUs (AMD EPYC)."]}